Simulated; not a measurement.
{"formula": "Na4PdPtH4", "space_group": "P4/mmm", "property": "electric field gradients and quadrupole couplings", "method": {"name": "r²SCAN", "program": "our DFT code", "known_error": "In our tests on 74 crystals, 83 quadrupole couplings of various elements lay typically 10% from the measured ones, and within 25% four times in five, though small ones can be far off."}, "notes": ["The gradients are for atoms at rest. Vzz is the tensor's principal value of largest size. A coupling is the size of eQVzz/h, for the isotope's tabulated quadrupole moment Q (Stone, IAEA, INDC(NDS)-0833, 2021). A site's number counts its element's sites in the structure's order.", "Spin–orbit coupling is left out, which can move the gradients at and beside Pt. In our tests it moved some heavy elements' by next to nothing, and Bi's in Bi₂Se₃ by over half.", "The gradient at Pd is what is left of large parts that cancel. In our repeats of gradients over 0.3 × 10²¹ V/m² that passed our other checks, our DFT code's and VASP's sizes differed by over a quarter at 3 of 36 sites of Pd and 12 of 55 of Pt.", "Our tests had no ²H."], "caution": "Some of these results are doubtful; see the notes after them.", "structure": {"cell": {"a": 3.57, "c": 11.109}, "sites": [["Na", "2g", 0, 0, 0.3654], ["Na", "2h", 0.5, 0.5, 0.1406], ["Pd", "1a", 0, 0, 0], ["Pt", "1d", 0.5, 0.5, 0.5], ["H", "2g", 0, 0, 0.1516], ["H", "2h", 0.5, 0.5, 0.3506]], "relaxed_in": "r²SCAN", "starting_structure": "a calculated one from the Materials Project"}, "values": {"sites": {"Na1": {"Vzz_1e21_V_per_m2": 0.58, "asymmetry": 0.0, "Vzz_axis": "along c (towards a neighbouring H)", "isotope": "23Na", "quadrupole_coupling_size_MHz": 1.45, "highest_NQR_line_MHz": 0.726}, "Na2": {"Vzz_1e21_V_per_m2": 0.65, "asymmetry": 0.0, "Vzz_axis": "along c (towards a neighbouring H)", "isotope": "23Na", "quadrupole_coupling_size_MHz": 1.62, "highest_NQR_line_MHz": 0.812}, "Pd": {"Vzz_1e21_V_per_m2": -20.7, "asymmetry": 0.0, "isotope": "105Pd", "quadrupole_coupling_size_MHz": 331, "highest_NQR_line_MHz": 99.2}, "Pt": {"Vzz_1e21_V_per_m2": null}, "H1": {"Vzz_1e21_V_per_m2": 0.88, "asymmetry": 0.0, "isotope": "2H", "quadrupole_coupling_size_MHz": 0.061, "highest_NQR_line_MHz": 0.045}, "H2": {"Vzz_1e21_V_per_m2": 1.24, "asymmetry": 0.0, "isotope": "2H", "quadrupole_coupling_size_MHz": 0.086, "highest_NQR_line_MHz": 0.065}}}, "ground_state": {"method": "r²SCAN", "program": "our DFT code", "energy_above_hull_meV_per_atom": 1, "magnetic_order": "none"}, "notes_on_the_results": {"notes": ["In 10²¹ V/m², Vzz comes out as −57.0 (asymmetry 0.00) at Pt. That isn't given as a value, since this run lacks the harder PAW data that we use for that element.", "At Pd, H1 and H2, a coarser mesh of k-points may change the gradient by up to a quarter, or by 0.04 × 10²¹ V/m² where it is small."]}, "run_times": {"this_property": ["Our DFT code, r²SCAN single point with electric field gradients (10 atoms, 2,890 k-points): 12 s on 16 vCPUs (Intel Xeon).", "Our DFT code, r²SCAN single point with electric field gradients (10 atoms, 1,296 k-points): 36 s on 4 vCPUs (Intel Xeon).", "Together these used 5.6 vCPU-minutes."]}}